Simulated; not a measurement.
{"formula": "Li7NbO6", "space_group": "R3", "property": "doping limits", "method": {"name": "r²SCAN supercells of the charged native defects, at one k-point, corrected for their size, and set against HSE06's band edges", "program": "VASP 6.6.1, with our DFT code for the band edges and the permittivity, and pydefect 0.10.1 for the correction", "known_error": "Where two crystals' limits differed by 0.75 eV or more, the one with the lower value had reached the higher measured carrier density in 26 of 26 p-type pairs, mostly against three oxides, and 36 of 47 n-type ones, and in wide gaps the limits can be too hopeful by 0.7 eV or more."}, "notes": ["The limits are from vacancies of Li, Nb and O; interstitial Li, Nb and O; the antisites O on Li, O on Nb, Li on O, Nb on O, Nb on Li and Li on Nb. Net charges are in brackets, with any spin. With its electrons paired, each is taken at its usual charges, or, if it has none, at growing charges of both signs, up to one that is too great for it, and beyond 4 only as far as its ions' full charges lead. Unpaired electrons are tried where one of those states has a level for them. A listed state needn't be the defect's stable one anywhere in the gap, and at a high charge may include carriers that the host traps beside it. The supercell has 84 atoms, and its images lie 9.7 Å apart. There, at one mean-value k-point, away from Γ, VASP relaxed 113 defect structures with PBEsol, and then, with r²SCAN, each defect's best at each charge that it held. A relaxation stops, often at its first step in the second functional, once it is predicted to gain under 4 meV more in the first or 8 meV in the second, and that gain is counted. One that runs out of steps may have up to 50 meV left. The size correction (after Kumagai and Oba) uses a static permittivity of 12.5 to 15.8 by axis.", "A limit is the Fermi level at which the first of these native defects costs nothing, and says nothing of whether a dopant dissolves or is shallow.", "The remaining notes are on the crystal's structure and ground state.", "In a wide-gap oxide of Ti, V, Nb, Ta, Mo or W, the gap in r²SCAN is typically 0 to 15% below the measured edge of absorption, by our tests."], "caution": "Some of these results are doubtful; see the notes after them.", "structure": {"cell": {"a": 5.516, "c": 14.576}, "sites": [["Li", "3a", 0, 0, 0], ["Li", "9b", 0.0065, 0.3886, 0.4619], ["Li", "9b", 0.0151, 0.7278, 0.5645], ["Nb", "3a", 0, 0, 0.3477], ["O", "9b", 0.0486, 0.6771, 0.095], ["O", "9b", 0.0549, 0.3531, 0.932]], "relaxed_in": "r²SCAN", "starting_structure": "a calculated one from the Materials Project"}, "values": {"host_band_gap_eV": 5.36, "p_type_limit_above_valence_band_eV": 2.22, "n_type_limit_below_conduction_band_eV": 0.89, "growth_for_these_limits": "the best for each doping"}, "ground_state": {"method": "r²SCAN", "program": "our DFT code", "energy_above_hull_meV_per_atom": 39, "magnetic_order": "none"}, "notes_on_the_results": {"notes": ["The perfect crystal gains by a distortion that a defect or a carrier set off in another calculation, so it is probably unstable at 0 K, and these numbers are for the undistorted form.", "Aligned by the mean electrostatic potential, HSE06's valence-band top lies 0.77 eV below r²SCAN's, and its conduction-band bottom 0.41 eV above r²SCAN's, whose gap is 4.19 eV with the supercell's settings. HSE06 can make a gap this wide too narrow, and both limits too hopeful. In our tests the limits were up to 0.7 eV too hopeful in main-group oxides and nitrides, and the gaps fell shortest in salts, while those of titanates and a tantalate were about right. The chemical potentials are bounded by the crystal's competing phases, calculated in our DFT code with r²SCAN at 0 K, and by O₂ at 1000 K and 1 bar, with free energies from CODATA and the NIST-JANAF tables. Any lower form of its own formula is ignored. These energies put the crystal 39 meV per atom above its competing phases of other formulas, so it is taken as level with them, which narrows the chemical potentials' range or fixes them.", "p-type limit: 2.22 eV, counted from the valence-band top into the gap. With the Fermi level there, interstitial Li (+) costs nothing. This is with chemical potentials, counted from the elements at 0 K, of −2.42 eV for Li, −9.48 eV for Nb and −1.10 eV for O, in equilibrium with O₂ gas at 1000 K and 1 bar, solid Li₂O from the Materials Project and solid Li₈Nb₂O₉ from the Materials Project.", "In that growth, with the Fermi level at the valence-band top, the formation energies, in the order in which the donors would pin it, are −2.22 eV for interstitial Li (+), −1.57 eV for the O vacancy (2+), −2.68 eV for Nb on Li (4+), −0.21 eV for Li on O (2+, spin 1/2), −0.18 eV for Nb on Li (3+, spin 1/2), 1.67 eV for the O vacancy (+, spin 1/2), 1.79 eV for O on Li (+), 3.59 eV for Li on O (+), 9.67 eV for Nb on O (2+, spin 1/2), 5.49 eV for O on Nb (+, spin 1) and 13.58 eV for Nb on O (+). For a lower form of the O vacancy (2+), interstitial Nb (5+), O on Li (2+), O on Nb (3+), a lower form of Li on O (+), Li on O (3+), a lower form of Nb on O (+), Nb on O (3+), Nb on O (5+), Nb on O (7+) and a lower form of Nb on Li (4+) there is only a rough estimate from PBEsol, by which each would pin the Fermi level later. Interstitial Li (+) has 6 O at 2.11 to 2.40 Å and 6 Li at 2.43 to 2.55 Å.", "n-type limit: 0.89 eV, counted from the conduction-band bottom into the gap. With the Fermi level there, the Li vacancy (−) costs nothing. This is with chemical potentials, counted from the elements at 0 K, of −0.59 eV for Li, −0.30 eV for Nb and −4.77 eV for O, in equilibrium with solid Li₂O from the Materials Project, solid Li₈Nb₂O₉ from the Materials Project and solid LiNbO₂ from the Materials Project.", "In that growth, with the Fermi level at the conduction-band bottom, the formation energies, in the order in which the acceptors would pin it, are −0.89 eV for the Li vacancy (−), −1.25 eV for Li on Nb (4−), −0.18 eV for the Nb vacancy (5−), 0.42 eV for O on Li (3−), 0.57 eV for interstitial O (2−), 1.09 eV for Li on Nb (3−, spin 1/2), 1.85 eV for the Nb vacancy (4−, spin 1/2), 4.98 eV for O on Nb (5−), 2.86 eV for O on Li (2−, spin 1/2), 6.46 eV for O on Nb (4−, spin 1/2), 3.02 eV for interstitial O (−, spin 1/2), 9.37 eV for O on Nb (3−, spin 1), 3.62 eV for Nb on O (−), 4.55 eV for O on Li (−), 12.00 eV for O on Nb (2−, spin 1/2) and 15.24 eV for O on Nb (−, spin 1). For a lower form of O on Li (3−), a lower form of O on Nb (5−) and O on Nb (7−) there is only a rough estimate from PBEsol, by which each would pin the Fermi level later. Around the Li vacancy (−), one Li atom nearby moves 1.8 Å, to lie between two empty sites, and then has 3 O at 1.89 to 2.01 Å.", "O on Li (3+) and O on Nb (2+) are left out, since each doesn't hold that charge here, and takes electrons from the valence band or from distant atoms. Li on O (−), Nb on O (3−) and Nb on O (2−) are left out, since each doesn't hold that charge here, and gives electrons to the conduction band or to distant atoms. Whether a defect holds a charge was tested only in PBEsol or r²SCAN, so a state that is left out might be held with the Fermi level between r²SCAN's band edge and HSE06's."]}, "run_times": {"this_property": ["Our DFT code, r²SCAN single point (14 atoms, 4×4×4 k-mesh): 5 s on 4 vCPUs (Intel Xeon Platinum 8124M).", "Our DFT code, HSE06 single point with band energies (14 atoms, 50 k-points, bands at 4 k-points): 50 s on 16 vCPUs (Intel Xeon).", "Our DFT code, r²SCAN single point with band energies (14 atoms, 196 k-points, bands at 4 k-points): 6 s on 4 vCPUs (AMD EPYC 9R45).", "Our DFT code, r²SCAN DFPT Γ-point phonons, permittivity and Born charges with their ground state (14 atoms, 4×4×4 k-mesh, further k-points of its own for the field's response): 20 s on 16 vCPUs (AMD EPYC).", "pydefect, finite-size charge corrections, 144 runs: 2 to 3 s each on 4 vCPUs (Intel Xeon), summing to 4.9 min.", "Its runs, timed or not, include those on the perfect crystal, and any on an element, but not those behind its hull of competing phases."]}}